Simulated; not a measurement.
{"material": "amorphous SiO₂/largely crystalline HfO₂ with an oxide layer of 75% Tb and 25% Y", "family": "dipole layers between amorphous silica and largely crystalline hafnia", "design": {"dopant": "Tb", "codopant": "Y", "share": 25}, "added_cations_1e14_per_cm2": {"Tb": 5.44, "Y": 1.81}, "method": "Learned potentials made this structure. NEP89 quenched the two films, and PET-MAD relaxed them, and then, with every mass set to 25 u, melted the middle of the stack at 5000 K, held it at 3200 K for 4.5 ps, cooled it to 1400 K in 9 ps and then to 100 K, and relaxed it. r²SCAN in our DFT code at 500 eV (PAW, Γ point, dipole correction) then relaxed it for up to 12 steps, towards 0.12 eV/Å. Atoms tagged 0 stayed where the potentials put them, and those tagged 2 moved as one body. The undoped stacks' and crystalline oxides' values were calculated beforehand in our DFT code, with the same PAW files. A threshold shift is the vacuum step of a blank, which is the same stack with a layer of HfO₂, less this stack's. The learned potential is poor for open 4f shells, so it melted Y in place of Tb, and only the DFT relaxation tells the two apart. There Tb is trivalent, with its 4f electrons held in the core, so their levels are left out of the gap.", "check_against_measurements": "This method missed its check: for six elements, differences between mean shifts were 0.32 V off, where 0.25 was allowed and predicting no change gives 0.44. That supports a large change's direction, and not its size. The other quantities are unchecked. No measured shift was compared for Tb. Measured with Y alone, in other stacks: −0.14 V for 0.1 nm of its oxide, and −0.22 V for 0.7 nm (Zheng et al., IEEE Transactions on Electron Devices, 2022).", "limits": "There is no silicon channel, gate metal or fixed charge, and the layer was put at the interface by hand. The potentials have no explicit long-range electrostatics. PET-MAD's energies favour large dipoles more than r²SCAN's do, so it probably exaggerates differences between layers. The slab's free faces can set its gap. The melt's height is fixed by an assumed volume for each oxide, which the added thickness mostly repeats.", "note": "This is one small glass. Its step scatters from glass to glass by 0.6 to 1.2 V, depending on the layer, so only the mean of many is a prediction. A state's shares are as our DFT code divides it among the atoms, and another division would give other shares.", "caution": "Some of these results are doubtful; see the notes after them.", "zero_of_the_shifts": "The blank only adds HfO₂ to HfO₂, which should shift nothing, yet its vacuum step lies 0.26 ± 0.05 V from that of the stack with no layer, for an unknown cause. So the zero of these shifts is unsure by about that much, and those from the blank were mostly more negative than the measured ones.", "threshold_shift_of_all_cells_V": {"mean": -0.45, "standard_error": 0.07, "cells": 126, "mean_from_the_stack_with_no_layer": -0.193}, "r2SCAN": {"vacuum_step_hafnia_less_silica_eV": -0.892, "slab_gap_eV": 4.563, "highest_filled_state_shares": {"O": 0.95, "Si": 0.0, "Hf": 0.03, "Y": 0.0, "Tb": 0.01}, "lowest_empty_state_shares": {"O": 0.6, "Si": 0.05, "Hf": 0.08, "Y": 0.03, "Tb": 0.25}, "threshold_shift_V": -1.004, "largest_force_left_eV_per_angstrom": 0.507, "dopants": {"Tb": {"effective_coordination_number": 4.67, "oxygen_bond_angstrom": 2.234, "share_of_its_oxygens_on_Si": 0.35, "share_of_its_oxygens_on_Hf": 0.57}, "Y": {"effective_coordination_number": 5.08, "oxygen_bond_angstrom": 2.254, "share_of_its_oxygens_on_Si": 0.3, "share_of_its_oxygens_on_Hf": 0.5}}, "Si_O_Si_bridges": 44, "oxygens_on_one_Si": 8, "O_O_bonds": 0}, "structure_from_the_learned_potentials": {"cell_angstrom": [10.5, 10.5, 29.0], "elements": "O O O O Si Si O Si Si Si Si O O Si O O O O Si O O O Si O O O Si Si O Si Si Si Si O O O O Si O O O Si O Si O O O O Si O O O O O O Si Si O Si O O O O O Si O O O O Si O O Hf O O O O O O O O O O O O O O Hf O Hf O Hf O O Hf O O O O O Hf Hf O Hf O O O O O Hf O Hf Hf Hf O Hf O Hf O Hf O O O O O O Hf Hf Hf O Hf O O O Hf Hf Hf O O O O Hf Hf O Y Tb O O Tb Tb Tb O O O O O Tb O O O Y O O Tb", "tags": "11100110101111110100100100100100010101110111101110000011010011101010010111211112112221122211221212112121222222211222121212121112221211212112111211111111111111111111", "positions_angstrom": [[1.544, 3.525, 10.673], [9.055, 4.964, 11.988], [1.123, 3.247, 13.356], [1.158, 9.436, 7.218], [10.282, 9.322, 8.024], [8.966, 6.005, 13.205], [5.384, 9.96, 10.115], [3.871, 9.848, 6.532], [1.481, 2.582, 11.966], [7.702, 5.45, 6.483], [4.043, 0.095, 9.426], [3.647, 7.212, 10.534], [1.269, 6.134, 10.775], [0.617, 8.164, 13.164], [4.594, 10.335, 12.643], [6.774, 3.873, 12.694], [6.388, 6.367, 6.284], [0.728, 1.247, 11.397], [8.786, 3.986, 8.876], [4.925, 8.612, 6.362], [10.212, 4.621, 9.204], [4.45, 1.598, 8.853], [5.206, 7.167, 7.045], [8.832, 2.376, 12.407], [5.641, 7.363, 8.61], [8.546, 9.056, 5.444], [6.089, 7.225, 12.721], [4.771, 2.083, 7.34], [7.656, 3.997, 5.749], [1.175, 4.825, 9.818], [1.164, 9.407, 5.606], [3.706, 4.853, 7.94], [9.131, 0.048, 5.847], [4.726, 5.051, 9.243], [3.899, 6.18, 7.004], [7.949, 3.518, 10.179], [9.299, 10.493, 7.476], [8.095, 3.671, 11.787], [8.972, 10.499, 11.248], [9.412, 5.327, 14.62], [9.624, 7.906, 7.563], [0.041, 10.322, 11.0], [4.87, 7.219, 13.76], [8.269, 0.845, 12.433], [2.067, 7.358, 12.928], [0.422, 7.996, 5.198], [2.953, 0.035, 10.648], [5.946, 6.39, 11.263], [5.03, 6.54, 9.912], [3.931, 3.467, 7.108], [6.352, 2.299, 7.208], [4.395, 0.877, 6.297], [0.125, 0.099, 5.14], [2.744, 9.601, 5.347], [8.4, 0.203, 13.862], [3.139, 0.4, 12.26], [9.46, 7.758, 5.928], [2.25, 0.062, 13.529], [7.792, 2.586, 6.554], [8.871, 6.288, 5.707], [7.4, 6.49, 13.467], [0.618, 8.442, 14.756], [0.653, 9.256, 12.017], [8.246, 1.367, 5.565], [5.858, 10.054, 11.671], [8.867, 2.793, 7.765], [3.117, 2.079, 12.169], [2.251, 5.004, 8.639], [7.91, 5.144, 8.089], [2.626, 6.486, 11.608], [3.472, 9.816, 8.12], [0.165, 9.645, 9.545], [2.025, 2.405, 18.445], [3.224, 5.866, 20.133], [1.534, 9.43, 23.857], [5.773, 5.909, 19.968], [0.542, 9.354, 19.859], [8.525, 2.437, 20.23], [2.031, 5.854, 16.118], [6.776, 5.932, 23.86], [3.248, 9.478, 19.99], [4.986, 3.951, 14.844], [1.848, 7.679, 22.04], [9.592, 9.435, 23.807], [9.588, 5.939, 23.814], [10.285, 1.913, 15.62], [3.205, 2.475, 20.2], [5.629, 0.682, 23.428], [4.379, 4.189, 21.847], [8.221, 5.935, 22.338], [5.759, 9.425, 19.974], [4.672, 7.665, 19.698], [4.378, 0.682, 21.842], [7.104, 4.184, 22.044], [7.247, 5.908, 18.494], [7.103, 0.683, 22.044], [0.709, 7.643, 17.915], [4.334, 5.942, 23.805], [0.581, 5.876, 19.777], [0.776, 4.086, 17.936], [5.633, 4.183, 23.432], [4.734, 0.701, 19.711], [7.103, 7.684, 22.046], [4.615, 4.22, 19.776], [1.852, 0.682, 22.04], [9.631, 0.683, 21.854], [9.59, 2.433, 23.809], [6.777, 9.434, 23.86], [1.849, 4.186, 22.034], [2.966, 9.431, 22.324], [4.336, 9.434, 23.797], [9.989, 0.636, 19.717], [2.032, 9.221, 18.329], [0.386, 0.681, 23.435], [9.63, 4.186, 21.855], [5.628, 7.683, 23.432], [8.525, 4.168, 18.286], [0.387, 4.182, 23.436], [8.532, 5.893, 20.219], [0.384, 7.68, 23.438], [3.701, 1.202, 18.054], [1.533, 5.928, 23.858], [8.512, 9.477, 20.136], [1.533, 2.435, 23.851], [5.949, 4.156, 18.073], [5.793, 2.466, 19.964], [7.308, 2.47, 18.557], [2.969, 5.933, 22.327], [8.219, 9.434, 22.336], [4.336, 2.434, 23.796], [9.917, 4.15, 19.714], [6.777, 2.433, 23.856], [2.631, 9.378, 16.384], [6.246, 0.657, 18.19], [8.221, 2.433, 22.334], [9.99, 7.6, 19.786], [2.968, 2.435, 22.322], [8.751, 0.904, 18.178], [0.538, 2.392, 19.881], [9.631, 7.68, 21.854], [8.641, 7.549, 18.343], [2.021, 5.841, 18.232], [7.281, 9.377, 18.486], [4.378, 7.682, 21.844], [0.787, 3.873, 15.423], [2.974, 7.577, 15.15], [1.064, 0.577, 18.038], [3.332, 5.207, 12.222], [1.53, 0.572, 15.492], [8.434, 0.888, 15.873], [4.617, 3.708, 12.769], [7.586, 6.078, 16.476], [6.559, 8.704, 12.196], [3.324, 7.502, 18.157], [6.727, 0.901, 11.89], [8.124, 9.302, 16.541], [9.283, 7.537, 16.246], [6.113, 7.7, 18.214], [3.36, 4.126, 18.14], [2.428, 2.487, 16.167], [7.122, 4.493, 15.149], [7.049, 2.561, 16.311], [9.804, 7.298, 12.831], [4.608, 2.856, 16.658]]}, "structure_after_r2SCAN": {"cell_angstrom": [10.5, 10.5, 29.0], "elements": "O O O O Si Si O Si Si Si Si O O Si O O O O Si O O O Si O O O Si Si O Si Si Si Si O O O O Si O O O Si O Si O O O O Si O O O O O O Si Si O Si O O O O O Si O O O O Si O O Hf O O O O O O O O O O O O O O Hf O Hf O Hf O O Hf O O O O O Hf Hf O Hf O O O O O Hf O Hf Hf Hf O Hf O Hf O Hf O O O O O O Hf Hf Hf O Hf O O O Hf Hf Hf O O O O Hf Hf O Y Tb O O Tb Tb Tb O O O O O Tb O O O Y O O Tb", "tags": "11100110101111110100100100100100010101110111101110000011010011101010010111211112112221122211221212112121222222211222121212121112221211212112111211111111111111111111", "positions_angstrom": [[1.71, 3.46, 10.59], [9.17, 4.876, 11.779], [1.088, 3.151, 13.17], [1.158, 9.436, 7.218], [10.282, 9.322, 8.024], [9.21, 5.775, 13.1], [5.388, 9.927, 10.059], [3.871, 9.848, 6.532], [1.517, 2.461, 11.836], [7.702, 5.45, 6.483], [4.061, 0.086, 9.392], [3.718, 7.173, 10.597], [1.342, 6.08, 10.841], [0.669, 8.303, 13.209], [4.543, 10.165, 12.6], [6.79, 4.004, 12.584], [6.388, 6.367, 6.284], [0.712, 1.177, 11.254], [8.786, 3.986, 8.876], [4.925, 8.612, 6.362], [10.23, 4.567, 9.263], [4.45, 1.598, 8.853], [5.206, 7.167, 7.045], [8.708, 2.367, 12.405], [5.641, 7.363, 8.61], [8.546, 9.056, 5.444], [6.364, 7.158, 12.607], [4.771, 2.083, 7.34], [7.656, 3.997, 5.749], [1.217, 4.8, 9.846], [1.164, 9.407, 5.606], [3.706, 4.853, 7.94], [9.131, 0.048, 5.847], [4.728, 5.035, 9.248], [3.899, 6.18, 7.004], [7.893, 3.454, 10.11], [9.299, 10.493, 7.476], [8.082, 3.671, 11.692], [8.861, 10.762, 10.832], [9.386, 4.876, 14.442], [9.624, 7.906, 7.563], [-0.096, 10.308, 10.905], [5.238, 7.01, 13.722], [8.189, 0.843, 12.178], [2.202, 7.661, 12.897], [0.422, 7.996, 5.198], [2.942, -0.046, 10.558], [6.086, 6.337, 11.169], [5.07, 6.523, 9.907], [3.931, 3.467, 7.108], [6.352, 2.299, 7.208], [4.395, 0.877, 6.297], [0.125, 0.099, 5.14], [2.744, 9.601, 5.347], [8.487, -0.051, 13.426], [3.114, 0.253, 12.156], [9.46, 7.758, 5.928], [2.055, -0.17, 13.229], [7.792, 2.586, 6.554], [8.871, 6.288, 5.707], [7.793, 6.613, 13.257], [0.222, 8.831, 14.686], [0.13, 9.136, 11.96], [8.246, 1.367, 5.565], [5.826, 9.994, 11.622], [8.867, 2.793, 7.765], [3.129, 1.934, 12.122], [2.251, 5.004, 8.639], [7.91, 5.144, 8.089], [2.65, 6.564, 11.705], [3.472, 9.816, 8.12], [0.212, 9.565, 9.525], [2.137, 2.004, 18.102], [3.366, 5.503, 19.72], [1.677, 9.015, 23.452], [5.909, 5.498, 19.583], [0.692, 8.968, 19.503], [8.644, 2.041, 19.812], [2.143, 5.466, 15.83], [6.919, 5.517, 23.455], [3.394, 9.008, 19.606], [5.028, 3.634, 14.598], [1.991, 7.264, 21.636], [9.734, 9.02, 23.403], [9.731, 5.524, 23.41], [10.309, 1.635, 15.415], [3.345, 2.05, 19.807], [5.772, 0.267, 23.024], [4.522, 3.774, 21.442], [8.364, 5.52, 21.933], [5.893, 9.039, 19.603], [4.809, 7.262, 19.304], [4.521, 0.267, 21.437], [7.247, 3.769, 21.639], [7.364, 5.528, 18.111], [7.246, 0.268, 21.639], [0.938, 7.236, 17.657], [4.477, 5.527, 23.4], [0.696, 5.467, 19.455], [0.912, 3.714, 17.639], [5.776, 3.768, 23.027], [4.846, 0.29, 19.326], [7.246, 7.269, 21.642], [4.767, 3.817, 19.38], [1.995, 0.267, 21.635], [9.774, 0.268, 21.449], [9.733, 2.018, 23.404], [6.92, 9.019, 23.455], [1.992, 3.771, 21.63], [3.109, 9.016, 21.919], [4.478, 9.02, 23.392], [10.113, 0.207, 19.326], [2.182, 8.834, 17.955], [0.529, 0.266, 23.03], [9.773, 3.771, 21.45], [5.771, 7.268, 23.028], [8.658, 3.767, 17.831], [0.53, 3.767, 23.031], [8.662, 5.5, 19.793], [0.527, 7.266, 23.034], [3.723, 0.671, 17.694], [1.676, 5.513, 23.453], [8.659, 9.039, 19.75], [1.676, 2.02, 23.446], [6.09, 3.746, 17.679], [5.912, 2.068, 19.566], [7.421, 2.061, 18.171], [3.112, 5.518, 21.922], [8.362, 9.019, 21.931], [4.479, 2.019, 23.391], [10.027, 3.758, 19.312], [6.92, 2.018, 23.451], [2.722, 8.947, 15.991], [6.302, 0.286, 17.807], [8.364, 2.018, 21.93], [10.123, 7.217, 19.371], [3.111, 2.02, 21.917], [8.814, 0.408, 17.812], [0.644, 1.98, 19.502], [9.774, 7.265, 21.449], [8.797, 7.186, 17.875], [2.139, 5.461, 17.92], [7.382, 9.013, 18.119], [4.521, 7.267, 21.439], [0.813, 3.59, 15.249], [3.496, 7.075, 15.172], [1.137, 0.158, 17.677], [3.303, 5.344, 12.492], [1.504, 0.226, 15.295], [8.509, 0.469, 15.483], [4.601, 3.699, 12.551], [7.49, 5.754, 16.098], [6.622, 8.682, 12.069], [3.558, 7.074, 17.644], [6.592, 0.912, 11.84], [7.916, 8.93, 16.114], [9.123, 7.266, 15.705], [6.252, 7.309, 17.876], [3.499, 3.692, 17.785], [2.489, 2.142, 15.892], [7.221, 4.044, 14.927], [7.097, 2.091, 15.935], [10.357, 6.861, 13.159], [4.698, 2.366, 16.309]]}, "notes_on_the_results": {"known_limit": "Where our DFT code holds a lanthanide's 4f shell in the core, it uses pslibrary's PAW files with an added f projector. That projector was set by agreement with VASP, so a repeat in VASP isn't wholly independent. "}, "run_times": ["melt and quench of 2 cells with the learned potential PET-MAD, 64 runs (164 atoms): 2,499 to 4,549 s each on 4 vCPUs (AMD EPYC, Intel Xeon).", "r²SCAN relaxation in our DFT code, 127 runs (164 atoms): 147 to 1,082 s each on 16 vCPUs (AMD EPYC, Intel Xeon).", "HSE06 single point in our DFT code, 4 runs (164 atoms): 562 to 1,181 s each on 16 vCPUs (AMD EPYC, Intel Xeon)."]}